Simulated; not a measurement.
{"title": "On AgCl(100), one Ag atom takes 1 SMe₂", "sort": "ligand addition", "process": "A model of a step in thermal atomic layer etching. Materials and reagents are varied systematically, so this pair needn't be a known or workable etch.", "surface": "AgCl(100). The reacting atom is one of the top Ag atoms, chosen for its low coordination. It starts with 4 Cl as neighbours, of which no Cl is terminal.", "notation": "Each energy is that of its equation's right side less the left, so it's negative where energy is released. What isn't in square brackets is a gas. SMe₂ is dimethyl sulfide.", "series": [{"series": "On chlorides, heavier halides and chlorinated surfaces, a metal atom takes 1 SMe₂", "what_changes": "the surface", "here": "AgCl(100)"}, {"series": "On AgCl(100), one Ag atom takes 1 of a neutral base", "what_changes": "the ligand", "here": "SMe₂"}, {"series": "On AgCl(100), one Ag atom takes one SMe₂ after another", "what_changes": "their number", "here": 1}], "method": {"slab": "The slab was cut from the crystal, at r²SCAN+rVV10's lattice, as a stoichiometric and nonpolar one whose ending the learned potential PET-MAD chose. Both its sides were relaxed in r²SCAN+rVV10 before its lowest atoms were held. As it relaxed, its top layer sheared, which made the Ag–Cl bonds there very uneven. For this record DFT relaxed all but the 24 held atoms of the slab's 96 (Ag₄₈Cl₄₈), in a periodic cell of 14.02 by 14.02 Å at 67° (1.81 nm²) that is 27.5 Å high.", "dft": "Plane-wave PAW DFT in our DFT code, with a cutoff of 570 eV (around which the plane waves fade out), the Γ point alone, Gaussian smearing of 0.02 eV and a dipole correction. Each gas is one molecule in a box, at the same cutoff. Structures were converged on r²SCAN+rVV10's own forces, to 0.03 eV/Å unless a doubt says otherwise, by our optimiser, in which a learned potential only chooses the next point. Each energy is then a single point with a search for lower electronic states, magnetic ones included. The values in HSE06-D3(BJ), rev-vdW-DF2, RPBE and ωB97M-V are such single points on r²SCAN+rVV10's structures, and not those methods' own minima or saddles. RPBE has no dispersion term, so can put a state that dispersion binds, as it does a large adsorbed molecule, far too high.", "search": "Each changed surface was searched with the potential PET-MAD-S 1.6, learned from r²SCAN without spin, with D3(BJ) added, in 144 to 528 relaxations from random starts, short hot dynamics, ligands placed anew and hops of anions. Only forms in which every ligand is whole and bonded to the reacting atom, and no other metal atom has moved by over 1.6 Å, were counted. Those counts include a deeper search, from new starts and with more moves of anions, for the surface without its Ag atom and 1 Cl. The vacancy was also searched without the limit on moves, which gained 0.1 eV at most. Molecules' shapes and spins were searched with the learned potential OrbMol-v2. DFT relaxed the lowest one or few of each, and its own lowest is given. A lower form may exist.", "crystal": "The bulk crystal is AgCl in the space group Fm-3m, relaxed in r²SCAN+rVV10, with a 7×7×7 mesh of k-points."}, "known_errors": ["This sort of step hasn't been checked against measurements on surfaces.", "A search with twice the effort and another seed led DFT to a form of one of the changed surfaces over 0.1 eV lower in 11 of 46 repeated cases (by up to 1.33 eV). Those repeats were made without any deeper search. On halides, slabs with 1.5 to 2.1 times the atoms changed 12 cases' energies by 0.076 eV on average (2.1% of their mean size), and by at most 0.22. VASP, on the same structures and where it found the same total moments, changed 26 cases' energies by 0.035 eV on average (1.3% of their mean size), and by at most 0.18. A finer k-mesh changed 24 cases' energies by 0.007 eV on average (0.2% of their mean size), and by at most 0.08.", "With two or more ligands on the atom, one search alone can miss a far lower form. ", "Molecules and crystals passed our check of the changes between like cases, against measured or tabulated enthalpies, which include the vibrations that these energies lack. r²SCAN+rVV10's mean errors, with their shares of the enthalpies' mean size, were 0.17 eV (5%) for 19 sublimations of halides, 0.10 eV (9%) for 13 gaseous dimers and adducts, 0.31 eV (33%) for 9 gas reactions that each exchange two to four F for Cl (half of it from InF₃ alone) and 0.33 eV (35%) for 4 reactions that form gaseous acetylacetonates. In the first two groups its values mostly lie above the enthalpies. On r²SCAN+rVV10's structures the four shares were 4, 8, 50 and 52% in HSE06-D3(BJ); 11, 10, 39 and 46% in rev-vdW-DF2; 43, 42, 41 and 53% in RPBE; 4, 5, 35 and 24% in ωB97M-V.", "Energies are electronic ones, extrapolated to no smearing, with no zero-point, thermal or entropy terms and no spin–orbit coupling. They hold for this slab and coverage, and the slab's size wasn't varied for this case.", "These are differences between minima. No barrier was calculated, nor any decomposition of the ligands, and each gas is the one written molecule, though some would condense or form larger ones."], "doubts": ["Some of these results are doubtful; see the notes after them."], "values": [{"quantity": "energy to take up the last ligand", "definition": "[the starting surface] + SMe₂ → [the surface with 1 SMe₂ on its Ag atom]", "eV": {"r²SCAN+rVV10": -0.94, "HSE06-D3(BJ)": -0.99, "rev-vdW-DF2": -0.84, "RPBE": -0.06, "ωB97M-V": -0.88}, "agreement": "The 4 methods with dispersion agree on the sign, and span 0.15 eV, or 16% of r²SCAN+rVV10's value. RPBE, without dispersion, has the same sign as r²SCAN+rVV10."}, {"quantity": "energy for the atom to leave with its ligands", "definition": "[the surface with 1 SMe₂ on its Ag atom] → [the surface without its Ag atom and 1 Cl] + AgCl(SMe₂)", "eV": {"r²SCAN+rVV10": 2.44, "HSE06-D3(BJ)": 2.49, "rev-vdW-DF2": 1.78, "RPBE": -0.09, "ωB97M-V": 2.73}, "agreement": "The 4 methods with dispersion agree on the sign, and span 0.95 eV, or 39% of r²SCAN+rVV10's value. RPBE, without dispersion, has the opposite sign to r²SCAN+rVV10."}, {"quantity": "energy for the atom to leave as its plain halide", "definition": "[the starting surface] → [the surface without its Ag atom and 1 Cl] + AgCl", "eV": {"r²SCAN+rVV10": 3.09, "HSE06-D3(BJ)": 2.92, "rev-vdW-DF2": 2.4, "RPBE": 0.99, "ωB97M-V": 3.15}, "agreement": "The 4 methods with dispersion agree on the sign, and span 0.75 eV, or 24% of r²SCAN+rVV10's value. RPBE, without dispersion, has the same sign as r²SCAN+rVV10."}, {"quantity": "energy of the whole removal from this site", "definition": "[the starting surface] + SMe₂ → [the surface without its Ag atom and 1 Cl] + AgCl(SMe₂)", "eV": {"r²SCAN+rVV10": 1.5, "HSE06-D3(BJ)": 1.5, "rev-vdW-DF2": 0.94, "RPBE": -0.15, "ωB97M-V": 1.85}, "agreement": "The 4 methods with dispersion agree on the sign, and span 0.91 eV, or 61% of r²SCAN+rVV10's value. RPBE, without dispersion, has the opposite sign to r²SCAN+rVV10."}, {"quantity": "energy of the whole removal from the bulk crystal", "definition": "[one Ag atom's share of the bulk crystal] + SMe₂ → AgCl(SMe₂)", "eV": {"r²SCAN+rVV10": 0.95, "HSE06-D3(BJ)": 1.03, "rev-vdW-DF2": 0.61, "RPBE": -0.08, "ωB97M-V": 1.07}, "agreement": "The 4 methods with dispersion agree on the sign, and span 0.46 eV, or 48% of r²SCAN+rVV10's value. RPBE, without dispersion, has the opposite sign to r²SCAN+rVV10."}], "states": {"about": "All of these are r²SCAN+rVV10's, unless a key names another method. An atom's number is its place in the cell, and a bonded neighbour is any atom within about 1.3 times the sum of the covalent radii. A slab's gap and edges are those of the whole thin slab at its k-points, surface states and underside included, so they aren't the material's own. Where a molecule has no bound empty level, its LUMO is a state of its box. The dipole is the whole cell's, and is positive where its positive end is on top. Numbers differ from state to state. Positions are those of the reacting atom, its ligands and their bonded neighbours, or of the atoms around a vacancy, with the vacuum along +z.", "each": [{"state": "the starting surface", "formula": "Ag₄₈Cl₄₈", "bonded_neighbours_Å": {"Ag46": "Cl79 2.55, Cl84 2.58, Cl71 2.71, Cl83 2.85"}, "bonds_that_tie_it_to_the_surface_Å": {"Ag46": [2.55, 2.58, 2.71, 2.85]}, "bader_charges_e": {"Ag46": 0.59}, "gap_eV": {"r²SCAN+rVV10": 1.77, "HSE06-D3(BJ)": 2.72}, "band_edges_from_the_vacuum_eV": {"r²SCAN+rVV10": {"highest_filled": -6.19, "lowest_empty": -4.42}, "HSE06-D3(BJ)": {"highest_filled": -6.84, "lowest_empty": -4.13}}, "dipole_e_Å": -0.01, "positions_Å": "Ag46 6.80 3.59 14.07; Cl71 6.50 4.35 11.48; Cl79 9.25 3.05 14.49; Cl83 6.01 0.88 14.49; Cl84 4.42 4.50 14.48"}, {"state": "the surface with 1 SMe₂ on its Ag atom", "formula": "Ag₄₈C₂H₆SCl₄₈", "other_starts_relaxed_by_dft_lie_higher_by_eV": [0.01, 0.03, 0.14], "bonded_neighbours_Å": {"Ag46": "S97 2.47, Cl71 2.54"}, "bonds_that_tie_it_to_the_surface_Å": {"Ag46": [2.54]}, "ligands'_bonds_to_metal_atoms_Å": ["SMe₂: S97–Ag46 2.47"], "rise_from_its_starting_place_Å": 0.19, "bader_charges_e": {"Ag46": 0.53, "S97": 0.06, "sum over the ligands": 0.18}, "gap_eV": {"r²SCAN+rVV10": 1.76, "HSE06-D3(BJ)": 2.7}, "band_edges_from_the_vacuum_eV": {"r²SCAN+rVV10": {"highest_filled": -5.58, "lowest_empty": -3.82}, "HSE06-D3(BJ)": {"highest_filled": -6.25, "lowest_empty": -3.55}}, "dipole_e_Å": 0.55, "positions_Å": "Ag46 6.83 3.91 14.26; Cl71 6.55 4.31 11.77; S97 7.50 4.21 16.62; C98 7.39 2.57 17.38; C99 6.11 5.03 17.42; H100 8.16 1.96 16.92; H101 6.41 2.13 17.18; H102 7.57 2.66 18.45; H103 6.06 6.04 17.01; H104 6.28 5.08 18.49; H105 5.17 4.51 17.20"}, {"state": "SMe₂", "formula": "C₂H₆S", "bader_charges_e": {"S1": 0.01}}, {"state": "the surface without its Ag atom and 1 Cl", "formula": "Ag₄₇Cl₄₇", "other_starts_relaxed_by_dft_lie_higher_by_eV": [0.01, 0.16], "bonded_neighbours_Å": {"Cl69": "Ag24 2.60, Ag30 2.71, Ag34 2.71, Ag33 2.76, Ag32 2.86", "Cl82": "Ag39 2.48, Ag46 2.49, Ag34 2.65", "Ag34": "Cl82 2.65, Cl69 2.71, Cl58 2.76, Cl66 2.82, Cl67 2.84, Cl52 2.86", "Cl81": "Ag45 2.51, Ag33 2.61, Ag38 2.66", "Ag24": "Cl69 2.60, Cl77 2.65, Cl54 2.75, Cl60 2.76, Cl58 2.77", "Ag41": "Cl79 2.47, Cl74 2.50, Cl54 2.70", "Ag33": "Cl81 2.61, Cl68 2.69, Cl69 2.76, Cl66 2.79, Cl62 2.82", "Ag46": "Cl82 2.49, Cl72 2.54, Cl66 2.76"}, "gap_eV": {"r²SCAN+rVV10": 1.71, "HSE06-D3(BJ)": 2.66}, "dipole_e_Å": -0.06, "positions_Å": "Ag24 9.19 3.85 11.72; Ag33 3.93 4.81 11.72; Ag34 5.93 1.69 11.89; Ag41 9.21 6.26 14.03; Ag46 3.26 1.93 14.31; Cl69 6.64 4.30 11.65; Cl81 3.79 4.83 14.33; Cl82 5.59 1.06 14.45"}, {"state": "AgCl(SMe₂)", "formula": "AgC₂H₆SCl", "bonded_neighbours_Å": {"Ag1": "Cl2 2.27, S3 2.34"}, "bader_charges_e": {"Ag1": 0.4, "Cl2": -0.62, "S3": 0.07}, "homo_lumo_gap_eV": {"r²SCAN+rVV10": 4.55, "HSE06-D3(BJ)": 5.31}, "positions_Å": "Ag1 9.66 8.39 6.95; Cl2 11.84 8.24 6.34; S3 7.41 8.55 7.58; C4 7.36 9.84 8.84; C5 7.10 7.09 8.60; H6 7.58 10.78 8.35; H7 6.35 9.88 9.26; H8 8.09 9.65 9.62; H9 7.16 6.22 7.95; H10 6.10 7.16 9.02; H11 7.84 7.01 9.39"}, {"state": "AgCl", "formula": "AgCl", "bonded_neighbours_Å": {"Ag1": "Cl2 2.28"}, "bader_charges_e": {"Ag1": 0.55, "Cl2": -0.55}}]}, "notes_on_the_results": {"doubts": ["As it relaxed in r²SCAN+rVV10, the slab sheared. Every Ag now has another at about 3.1 Å, against 3.9 in the crystal, so this may not be the real face."]}, "run_times": ["r²SCAN+rVV10 relaxation in our DFT code, with the learned potential PET-MAD choosing the steps, 11 runs (94 to 105 atoms): 35 to 151 s each on 16 vCPUs (AMD EPYC).", "r²SCAN+rVV10 single point in our DFT code, with a search for lower electronic states, 11 runs (94 to 105 atoms): 94 to 173 s each on 16 vCPUs (AMD EPYC).", "search for low forms with the learned potential PET-MAD and D3(BJ), 5 runs (94 to 105 atoms): 999 to 2,705 s each on 16 vCPUs (AMD EPYC, Intel Xeon).", "search for low forms with the learned potential PET-MAD and D3(BJ) (96 atoms): 1,474 s on 32 vCPUs (AMD EPYC).", "rev-vdW-DF2 single point in our DFT code, with a search for lower electronic states, 4 runs (94 to 105 atoms): 47 to 68 s each on 16 vCPUs (AMD EPYC).", "RPBE single point in our DFT code, with a search for lower electronic states, 4 runs (94 to 105 atoms): 36 to 54 s each on 16 vCPUs (AMD EPYC).", "HSE06-D3(BJ) single point in our DFT code, with a search for lower electronic states, 4 runs (94 to 105 atoms): 20 to 25 s each on one H200.", "ωB97M-V single point in our DFT code, with a search for lower electronic states, 4 runs (94 to 105 atoms): 50 to 76 s each on one H200.", "search for a molecule's low forms with the learned potential OrbMol-v2, 3 runs (2 to 11 atoms): 11 to 41 s each on 8 vCPUs (AMD EPYC, Intel Xeon).", "r²SCAN+rVV10 relaxation of a molecule in our DFT code, with the learned potential OrbMol-v2 choosing the steps, 3 runs (2 to 11 atoms): 13 to 21 s each on 16 vCPUs (AMD EPYC).", "r²SCAN+rVV10 single point of a molecule in our DFT code, with a search for lower electronic states, 3 runs (2 to 11 atoms): 40 to 73 s each on 8 vCPUs (AMD EPYC).", "rev-vdW-DF2 single point of a molecule in our DFT code, with a search for lower electronic states, 3 runs (2 to 11 atoms): 22 to 33 s each on 8 vCPUs (AMD EPYC).", "RPBE single point of a molecule in our DFT code, with a search for lower electronic states, 3 runs (2 to 11 atoms): 12 to 21 s each on 8 vCPUs (AMD EPYC).", "HSE06-D3(BJ) single point of a molecule in our DFT code, with a search for lower electronic states, 2 runs (2 to 9 atoms): 25 to 29 s each on 8 vCPUs (AMD EPYC).", "ωB97M-V single point of a molecule in our DFT code, with a search for lower electronic states, 2 runs (2 to 9 atoms): 62 to 81 s each on 8 vCPUs (AMD EPYC).", "HSE06-D3(BJ) single point of a molecule in our DFT code, with a search for lower electronic states (11 atoms): 13 s on one H200.", "ωB97M-V single point of a molecule in our DFT code, with a search for lower electronic states (11 atoms): 29 s on one H200.", "r²SCAN+rVV10 single point of the bulk crystal in our DFT code, with a search for lower electronic states (2 atoms): 4 s on 16 vCPUs (AMD EPYC).", "rev-vdW-DF2 single point of the bulk crystal in our DFT code, with a search for lower electronic states (2 atoms): 7 s on 16 vCPUs (AMD EPYC).", "RPBE single point of the bulk crystal in our DFT code, with a search for lower electronic states (2 atoms): 3 s on 16 vCPUs (AMD EPYC).", "HSE06-D3(BJ) single point of the bulk crystal in our DFT code, with a search for lower electronic states (2 atoms): 17 s on one H200.", "ωB97M-V single point of the bulk crystal in our DFT code, with a search for lower electronic states (2 atoms): 15 s on one H200."]}